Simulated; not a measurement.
{"material": "amorphous C₈₇Si₁₃ at 2.478 g/cm³", "family": "covalent amorphous films", "design": {"base": "C", "second": "Si", "second_percent": 13, "third": null, "third_percent": 0, "fourth": null, "fourth_percent": 0, "packing": 80}, "nominal_atomic_percent": {"C": 87.0, "Si": 13.0}, "method": "One cell of this glass, which learned potentials quenched from the melt and DFT then relaxed. One cell's values scatter about the glass's. Springs hindered gas molecules from forming while it was hot, and where there is Si they also hinder any O from bonding to C or H. The density is an input. So fast a quench leaves far more dangling bonds than a real film has, and the composition may really crystallise or unmix. VASP then calculated the cells in r²SCAN+rVV10 at one k-point, without spin. A cell counts as relaxed if no force is over 0.15 eV/Å. A learned potential proposes how the ions follow a strain or a field, and directions in which it slides are pinned. That can leave one cell's modulus a fifth too high. The moduli are Voigt's averages, an upper bound. Neighbours are counted within 0.4 Å of the sum of their covalent radii but not across four-membered rings, and their means are over the atoms other than hydrogen. The mean bond length averages each kind of bond's median, and leaves out bonds to hydrogen. The formation energy is from the elements' crystals and molecules, whose runs had their own cutoff and k-meshes, with no correction. The electrons' responses are plain r²SCAN's. The spectrum is of independent electrons on a finer mesh, with the empty bands raised by HSE06's shift. The index is at 633 nm, from ε∞ in a finite field, with that spectrum's dispersion. A defect's absorption can pull a cell's index below √ε∞.", "check_against_measurements": {"summary": "Against measurements on deposited films, at their measured densities, this method's mean error, and its root-mean-square error in a change, were: Young's modulus 15% high and 31% (9 cases, and 4 with no value); index 31% high and 76% (10 cases, and 7 with no value); dielectric constant κ 4% low and 23% (13 cases, and 1 with no value). Over amorphous materials of all sorts, they were 1% high and 2% for 50 bond lengths, and 1% high and 13% for 53 coordination numbers. The index did no better than predicting no change. No formation energy or thermal conductivity was compared.", "properties": {"Young's modulus": {"bar": "missed, with an error in a change of 31%, against a bar of 22% and 143% for predicting no change", "least_change_taken_as_resolved": "37%"}, "dielectric constant κ": {"bar": "missed, with an error in a change of 23%, against a bar of 15% and 40% for predicting no change", "least_change_taken_as_resolved": "27%"}, "mean bond length": {"bar": "missed, with an error in a change of 2.7% among films, against a bar of 2% and 22% for predicting no change", "least_change_taken_as_resolved": "4%"}, "mean coordination number": {"bar": "missed, with an error in a change of 13% (15% among films), against a bar of 10% and 69% for predicting no change", "least_change_taken_as_resolved": "17%"}}, "failed": {"refractive index": "an error in a change of 76%, against a bar of 3.5% and 18% for predicting no change"}}, "atoms_in_the_cell": {"C": 87, "Si": 13}, "density_g_per_cm3": 2.478, "youngs_modulus_gpa": 324.803, "mean_coordination": 3.46, "mean_bond_length_angstrom": 1.617, "formation_energy_ev_per_atom": 0.501, "pressure_gpa": -5.059, "bulk_modulus_gpa": 178.801, "shear_modulus_gpa": 135.646, "hse06_gap_between_levels_at_gamma_ev": 0.192, "failures": ["It gave no response to a field. Its ε∞ was very uneven or far too large, as a level in the gap can make it, and is left out."], "structure_from_the_learned_potential": {"cubic_cell_side_angstrom": 9.813, "positions_angstrom": {"C": [[8.711, 5.071, 1.261], [9.076, 8.507, 3.927], [9.699, 9.262, 9.189], [3.495, 8.479, 7.214], [6.046, 4.262, 7.794], [8.518, 7.095, 3.661], [0.988, 4.174, 1.921], [5.87, 0.316, 1.104], [3.614, 3.324, 1.2], [7.292, 8.36, 7.795], [4.187, 0.73, 1.151], [2.188, 5.237, 4.413], [4.821, 9.05, 7.627], [1.204, 7.239, 3.592], [6.078, 9.227, 3.962], [4.405, 0.769, 5.806], [9.794, 5.22, 2.196], [8.415, 9.596, 9.718], [0.263, 3.142, 0.847], [8.431, 9.765, 4.081], [6.204, 1.441, 8.978], [0.329, 6.364, 5.917], [0.656, 8.492, 4.031], [9.719, 8.385, 8.032], [5.667, 2.983, 7.126], [4.619, 1.994, 5.138], [6.931, 2.164, 0.104], [8.588, 2.284, 4.748], [0.302, 3.418, 8.025], [3.077, 5.466, 5.588], [8.531, 7.835, 7.375], [2.359, 9.413, 9.402], [7.567, 3.427, 9.717], [6.819, 4.44, 9.007], [7.139, 4.086, 3.886], [8.36, 0.643, 1.038], [1.015, 9.772, 0.079], [2.254, 9.097, 7.874], [3.666, 6.952, 7.635], [5.329, 6.662, 7.749], [7.747, 4.968, 4.841], [1.368, 6.745, 6.963], [6.781, 5.731, 9.646], [2.092, 5.666, 9.116], [7.019, 1.295, 1.414], [5.814, 6.677, 9.178], [3.879, 0.522, 2.678], [3.543, 2.074, 0.604], [1.935, 0.872, 7.472], [7.072, 0.299, 3.69], [0.185, 2.628, 6.823], [3.863, 6.852, 0.375], [9.233, 5.341, 6.637], [1.141, 5.696, 8.126], [0.931, 1.386, 6.584], [7.757, 6.553, 4.995], [3.408, 6.262, 1.577], [0.112, 4.838, 7.799], [0.011, 6.246, 3.295], [5.702, 1.697, 7.694], [1.482, 9.565, 4.671], [4.827, 9.045, 9.136], [3.16, 6.541, 8.985], [5.576, 5.372, 7.096], [7.633, 5.95, 0.96], [0.871, 6.044, 4.543], [4.115, 7.959, 4.216], [4.994, 0.627, 7.059], [5.928, 8.025, 7.114], [8.608, 4.416, 5.769], [4.703, 9.039, 3.253], [2.772, 6.31, 6.6], [7.576, 2.732, 3.834], [4.212, 3.546, 2.565], [5.08, 7.703, 0.148], [5.075, 3.096, 5.87], [6.029, 0.054, 9.469], [7.276, 9.195, 8.974], [9.081, 3.102, 5.786], [8.717, 6.799, 6.272], [6.798, 1.665, 3.005], [8.729, 3.804, 0.648], [3.646, 9.619, 0.046], [9.168, 0.985, 4.698], [0.926, 2.967, 9.242], [0.586, 0.717, 5.363], [1.166, 8.123, 7.545]], "Si": [[5.553, 4.931, 3.202], [2.034, 1.069, 3.193], [6.001, 7.746, 5.131], [3.265, 9.086, 5.429], [5.703, 8.428, 1.792], [2.453, 4.827, 0.885], [7.092, 6.825, 2.421], [2.261, 1.8, 9.04], [4.877, 1.985, 3.331], [2.992, 6.74, 3.28], [4.829, 4.888, 5.471], [0.323, 1.171, 1.382], [2.302, 3.606, 3.345]]}}, "structure_relaxed_by_dft": {"cubic_cell_side_angstrom": 9.813, "positions_angstrom": {"C": [[8.732, 5.106, 1.234], [9.061, 8.506, 3.923], [9.693, 9.294, 9.154], [3.502, 8.461, 7.225], [6.021, 4.255, 7.8], [8.515, 7.093, 3.658], [0.985, 4.169, 1.926], [5.874, 0.318, 1.108], [3.626, 3.308, 1.192], [7.296, 8.361, 7.787], [4.197, 0.725, 1.146], [2.189, 5.236, 4.43], [4.831, 9.039, 7.623], [1.192, 7.244, 3.561], [6.065, 9.21, 3.949], [4.375, 0.769, 5.817], [9.81, 5.23, 2.191], [8.421, 9.591, 9.721], [0.285, 3.174, 0.846], [8.414, 9.763, 4.09], [6.226, 1.433, 8.973], [0.335, 6.378, 5.921], [0.642, 8.502, 4.02], [9.716, 8.424, 7.997], [5.636, 2.978, 7.141], [4.574, 1.997, 5.146], [6.923, 2.162, 0.105], [8.575, 2.286, 4.759], [0.336, 3.432, 8.012], [3.07, 5.445, 5.609], [8.526, 7.857, 7.345], [2.374, 9.405, 9.394], [7.554, 3.437, 9.738], [6.823, 4.456, 9.026], [7.124, 4.089, 3.884], [8.364, 0.631, 1.066], [1.032, 0.001, 0.05], [2.272, 9.097, 7.866], [3.696, 6.942, 7.636], [5.32, 6.67, 7.736], [7.747, 4.975, 4.837], [1.377, 6.745, 6.984], [6.811, 5.766, 9.628], [2.083, 5.684, 9.136], [7.025, 1.294, 1.422], [5.801, 6.678, 9.181], [3.877, 0.507, 2.682], [3.548, 2.07, 0.607], [1.958, 0.856, 7.439], [7.058, 0.298, 3.693], [0.21, 2.635, 6.814], [3.873, 6.841, 0.384], [9.241, 5.36, 6.628], [1.128, 5.72, 8.146], [0.941, 1.388, 6.574], [7.762, 6.549, 4.997], [3.437, 6.243, 1.601], [0.108, 4.853, 7.801], [0.016, 6.256, 3.306], [5.721, 1.679, 7.683], [1.46, 9.549, 4.699], [4.833, 9.039, 9.14], [3.194, 6.521, 9.001], [5.585, 5.371, 7.09], [7.663, 5.992, 0.945], [0.884, 6.058, 4.551], [4.088, 7.953, 4.224], [5.001, 0.617, 7.051], [5.937, 8.022, 7.117], [8.628, 4.427, 5.751], [4.694, 9.023, 3.259], [2.784, 6.295, 6.621], [7.56, 2.736, 3.843], [4.201, 3.551, 2.576], [5.072, 7.705, 0.153], [5.038, 3.096, 5.878], [6.037, 0.042, 9.475], [7.282, 9.17, 8.99], [9.1, 3.113, 5.774], [8.718, 6.814, 6.26], [6.796, 1.661, 3.011], [8.739, 3.818, 0.654], [3.659, 9.605, 0.051], [9.156, 0.982, 4.696], [0.932, 2.978, 9.239], [0.579, 0.717, 5.365], [1.171, 8.131, 7.545]], "Si": [[5.535, 4.936, 3.177], [2.047, 1.046, 3.182], [5.996, 7.731, 5.141], [3.251, 9.074, 5.443], [5.712, 8.429, 1.795], [2.457, 4.814, 0.889], [7.081, 6.812, 2.425], [2.219, 1.728, 9.061], [4.863, 1.98, 3.342], [2.984, 6.722, 3.28], [4.82, 4.882, 5.457], [0.3, 1.162, 1.41], [2.284, 3.61, 3.367]]}}, "run_times": ["melt and quenches on learned NEPs in LAMMPS, and an anneal on PET-MAD-S 1.6, 6 runs (100 atoms): 3,496 to 5,379 s each on 4 vCPUs (AMD EPYC, Intel Xeon).", "r²SCAN+rVV10 relaxation in VASP, 4 runs (100 atoms): 288 to 594 s each on 16 vCPUs (AMD EPYC, Intel Xeon).", "r²SCAN response to a field in VASP (100 atoms): 2,285 s on 16 vCPUs (AMD EPYC).", "r²SCAN+rVV10 force constants in VASP (100 atoms): 650 s on 16 vCPUs (AMD EPYC).", "r²SCAN+rVV10 elastic constants in VASP, 4 runs (100 atoms): 870 to 1,468 s each on 16 vCPUs (AMD EPYC).", "HSE06 levels in VASP, 3 runs (100 atoms): 72 to 347 s each on 16 vCPUs (AMD EPYC).", "r²SCAN optical spectrum in VASP, 3 runs (100 atoms): 341 to 498 s each on 16 vCPUs (AMD EPYC).", "r²SCAN response to a field in VASP, with no result, 2 runs: 39 to 3,979 s each on 16 vCPUs (AMD EPYC)."]}